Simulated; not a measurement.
{"formula": "C15H18N2O2S", "space_group": "P-1", "property": "point defect", "of": {"defect": "O vacancy", "site": ["O", "2i", 0.3694, 0.4019, 0.7136]}, "method": {"name": "r²SCAN+rVV10 supercell at one k-point, searched from several starting structures in PBEsol, corrected for its size, and set against HSE06's band edges", "program": "VASP 6.6.1, with our DFT code for the band edges and the permittivity, and pydefect 0.10.1 for the correction", "known_error": "Seven anion vacancies' levels were 0.6 eV from measured ones on average; formation energies were 0.5 eV off for Schottky and Frenkel pairs, nearly all in halides, and a like calculation of neutral oxygen vacancies was 0.8 eV off."}, "notes": ["The remaining notes are on the crystal's structure and ground state.", "In a crystal of molecules, the gap in r²SCAN+rVV10 was typically 35 to 45% narrower than by G₀W₀ in our tests."], "caution": "Some of these results are doubtful; see the notes after them.", "values": {"host_band_gap_eV": 3.95, "stable_charges": [1, 0], "transition_levels": [{"charges": "+1/0", "above_valence_band_eV": 0.34, "below_conduction_band_eV": 3.6}], "formation_energy_with_fermi_level_at_valence_band_top_eV": {"+1": -0.26, "0": 0.09}, "formation_energy_with_fermi_level_in_mid_gap_eV": 0.09, "growth_for_these_energies": {"chemical_potentials_from_elements_at_0_K_eV": {"O": -2.56}, "in_equilibrium_with": ["the phases into which the crystal would decompose, in its place", "elemental C", "solid CH₄ from the Materials Project", "solid H₂O from the Materials Project", "solid (NH₄)₂S from OQMD", "solid (NH₄)₂S₅ from the Materials Project"]}, "unpaired_electrons": {"+1": 1, "0": 0}, "capture_of_a_carrier": {"charge_before": 1, "captures": "electron", "zero_phonon_line_eV": 3.6, "relaxation_energy_eV": 0.32, "mean_phonon_energy_meV": 116, "huang_rhys_factor": null, "classical_barrier_to_nonradiative_capture_eV": 8.51, "emission_peak_if_radiative_eV": 3.29, "emission_width_at_300_K_eV": 0.46}}, "structure": {"cell": {"a": 7.909, "b": 7.891, "c": 11.789, "alpha": 86.65, "beta": 80.67, "gamma": 66.58}, "sites": [["C", "2i", 0.0457, 0.2266, 0.0033], ["C", "2i", 0.0592, 0.3771, 0.8206], ["C", "2i", 0.1328, 0.5776, 0.1768], ["C", "2i", 0.1504, 0.2792, 0.912], ["C", "2i", 0.1424, 0.7343, 0.9929], ["C", "2i", 0.1719, 0.9429, 0.3199], ["C", "2i", 0.2175, 0.1887, 0.5674], ["C", "2i", 0.2242, 0.9666, 0.4317], ["C", "2i", 0.2282, 0.6365, 0.084], ["C", "2i", 0.2451, 0.4647, 0.2663], ["C", "2i", 0.2509, 0.7889, 0.8921], ["C", "2i", 0.3229, 0.0396, 0.6331], ["C", "2i", 0.3234, 0.8221, 0.4966], ["C", "2i", 0.3517, 0.2295, 0.9217], ["C", "2i", 0.3714, 0.861, 0.5982], ["H", "2i", 0.0208, -0.0074, 0.3245], ["H", "2i", 0.1147, 0.152, 0.0742], ["H", "2i", 0.0883, 0.2473, 0.4234], ["H", "2i", 0.1723, 0.4987, 0.354], ["H", "2i", 0.1607, 0.907, 0.8477], ["H", "2i", 0.2368, 0.7983, 0.2948], ["H", "2i", 0.2174, 0.0242, 0.2531], ["H", "2i", 0.2797, 0.3178, 0.2527], ["H", "2i", 0.3172, 0.6748, 0.8302], ["H", "2i", 0.3642, 0.0694, 0.71], ["H", "2i", 0.3662, 0.682, 0.4672], ["H", "2i", 0.3754, 0.603, 0.0832], ["H", "2i", 0.3752, 0.4849, 0.2582], ["H", "2i", 0.3602, 0.8228, 0.9184], ["H", "2i", 0.3804, 0.1602, 1.0034], ["H", "2i", 0.3829, 0.3522, 0.9188], ["H", "2i", 0.4485, 0.1394, 0.8523], ["H", "2i", 0.4498, 0.7474, 0.6496], ["O", "2i", 0.0696, 0.653, 0.6915], ["O", "2i", 0.3694, 0.4019, 0.7136], ["N", "2i", 0.1531, 0.3699, 0.5864], ["N", "2i", 0.1719, 0.1418, 0.4698], ["S", "2i", 0.1762, 0.4552, 0.6992]], "relaxed_in": "r²SCAN+rVV10", "starting_structure": "a measured one from the Crystallography Open Database"}, "ground_state": {"method": "r²SCAN+rVV10", "program": "our DFT code", "energy_above_hull_meV_per_atom": 171, "magnetic_order": "none"}, "notes_on_the_results": {"notes": ["Charges from +2 to −2 were calculated, in a supercell of 152 atoms whose images lie 8.7 Å apart. There, at one mean-value k-point, away from Γ, VASP relaxed nine defect structures with PBEsol, and then, with r²SCAN+rVV10, the best at each charge that the defect held. A relaxation stops, often at its first step in the second functional, once it is predicted to gain under 4 meV more in the first or 8 meV in the second, and that gain is counted. One that runs out of steps may have up to 50 meV left. The size correction (after Kumagai and Oba) uses a static permittivity of 3.2 to 3.7 by axis. Of two sites it is on the one that is lowest at a charge of 0, by 0.15 eV in PBEsol. Its other charges were started only there, and on another site its levels may differ.", "Aligned by the mean electrostatic potential, HSE06's valence-band top lies 0.37 eV below r²SCAN+rVV10's, and its conduction-band bottom 0.41 eV above r²SCAN+rVV10's, whose gap is 3.17 eV with the supercell's settings. Unless it is said below, a deep level stays put while those edges move, so its depth changes by that edge's shift.", "At a charge of 0, its nearest S (at first 1.45 Å away) moves about 0.05 Å inwards. At a charge of +1, with one unpaired electron, its nearest S (at first 1.45 Å away) moves about 0.05 Å outwards.", "By these energies the crystal can't form from H₂, N₂ and O₂ at 1000 K and 1 bar (−0.71 eV for H, −1.03 eV for N and −1.10 eV for O), so, of the growths that its competing phases allow, the one that needs the least of those gases is taken, whether or not it is the best. These energies put the crystal 171 meV per atom above its competing phases of other formulas, so it is taken as level with them, which narrows the chemical potentials' range or fixes them.", "At a charge of +1 the defect can capture an electron from the conduction-band bottom, which frees 3.60 eV. The atoms then move, by 2.4 amu^½ Å in mass-weighted distance, and give 0.32 eV to phonons, so the emission peaks at 3.29 eV. Of that relaxation, 0.08 eV is the correction for the cell's size, mostly for the ions' polarisation beyond it. The motion and its forces are only those within the cell. By the forces that set off that motion, the phonons' mean energy is 116 meV, and so the Huang–Rhys factor is 2.7. That makes the band 0.45 eV wide at half its height in the cold, and 0.46 eV at 300 K. The two states' parabolas cross 8.5 eV up, which is the classical barrier to capture without light. Any error in HSE06's gap passes into these energies. Stiff modes rule the phonons' mean energy, and far softer ones the atoms' motion, so that Huang–Rhys factor can't be trusted. The electron is taken from its band's edge, though by this method it first traps itself in this crystal, by 0.34 eV, which would lower the zero-phonon line by as much. In our tests in GaN, this method's emission peaks were 0.15 to 0.9 eV too low.", "With the Fermi level at the valence-band top, the formation energy is 1.29 eV at a charge of +2. By these runs that charge is never stable, and in a larger cell the defect may not keep it.", "With the Fermi level less than 0.26 eV above the valence-band top its energy is below zero, so it would form until it had pushed the Fermi level back. No growth is in equilibrium with so unstable a crystal. Its own atoms' chemical potentials are on average 0.17 eV higher than those that are used, and one element's may be many times that, which would shift the formation energies, but not the levels.", "The level (+1/0) lies inside r²SCAN's own valence band, and would leave the gap if it moved with that edge to HSE06's. By this method, the last hole at a charge of +1 is bound hardly more deeply, if at all, than one that traps itself in the perfect crystal, which gains perhaps 0.23 eV with its self-interaction avoided. So it may belong or pass to the host, and that charge may not be stable. HSE06 often makes so wide a gap too narrow, by a few tenths of an eV or, in the widest, by over 2 eV, so levels may lie further from one edge or both than is given, and one just inside the true gap may be missed. The edges' error also passes into the formation energies of charged states, and of those with a shallow or localised carrier."]}, "run_times": {"this_property": ["Our DFT code, r²SCAN single point, 2 runs (76 atoms): 17 s (18 k-points) and 33 s (75 k-points) on 16 vCPUs (Intel Xeon).", "Our DFT code, r²SCAN single point with band energies, 3 runs (76 atoms): from 13 s (18 k-points, bands at 45 k-points) to 30 s (18 k-points, bands at 96 k-points) on 16 vCPUs, summing to 67 s.", "Our DFT code, HSE06 single point with band energies (76 atoms, 12 k-points, bands at 1 k-point): 4.8 min on 32 vCPUs (Intel Xeon).", "Our DFT code, r²SCAN DFPT Γ-point phonons, permittivity and Born charges with their ground state (76 atoms, 18 k-points, further k-points of its own for the field's response): 4.6 min on 16 vCPUs (AMD EPYC).", "pydefect, finite-size charge corrections, 10 runs: 2 to 5 s each on 4 vCPUs, summing to 25 s.", "Its runs, timed or not, include those on the perfect crystal, and any on an element, but not those behind its hull of competing phases."]}}